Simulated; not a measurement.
{"formula": "CsAlBr4", "space_group": "Pnma", "property": "large polarons", "method": {"name": "r²SCAN+rVV10, by Fröhlich's model and Feynman's solution of it, from the band masses, the Born charges and the vibrations at Γ, with the response to a field in r²SCAN", "program": "dft", "known_error": "In our tests on six simple semiconductors and halides, the electrons' coupling lay within 20% of the value that follows from measurements in five (listed by Devreese, arXiv:cond-mat/0004497) and was half of it in CuCl (whose measured phonon we took from memory), and holes, edges of d or f bands and compounds of Pb, Bi or Po weren't tested."}, "notes": ["Spin–orbit coupling is left out. Where an edge is made of the levels of Br, other than s levels, it can change that carrier's mass severalfold, and the other values change with the mass.", "Masses are in electron masses, at the polar phonons' energy from each band edge, and α is the Fröhlich coupling. The model leaves out short-range forces, which can trap a carrier whatever its α.", "Here k is in the reciprocal vectors of the cell that is given.", "The remaining notes are on the crystal's structure and ground state.", "The gap of a halide in r²SCAN+rVV10 is typically 25 to 35% too narrow, by our tests."], "caution": "Some of these results are doubtful; see the notes after them.", "structure": {"cell": {"a": 12.082, "b": 7.404, "c": 9.791}, "sites": [["Cs", "4c", 0.1811, 0.25, 0.1731], ["Al", "4c", 0.0727, 0.25, 0.6926], ["Br", "4c", 0.2277, 0.25, 0.5555], ["Br", "4c", 0.4101, 0.25, 0.9291], ["Br", "8d", 0.0818, 0.0002, 0.8335]], "relaxed_in": "r²SCAN+rVV10", "starting_structure": "a measured one from the Crystallography Open Database"}, "values": {"electron_frohlich_coupling": null, "electron_polaron_binding_meV": null, "electron_polaron_mass_m_e": null, "hole_frohlich_coupling": null, "hole_polaron_binding_meV": null, "hole_polaron_mass_m_e": null, "mean_longitudinal_polar_phonon_meV": null}, "ground_state": {"method": "r²SCAN+rVV10", "program": "dft", "energy_above_hull_meV_per_atom": 5, "magnetic_order": "none"}, "notes_on_the_results": {"notes": ["A polar vibration is so soft that the coupling depends on small errors in the forces. The lowest polar one lies at 10i cm⁻¹, and its kinetic energy is 81% Br and 19% Cs. Adding (2.5 meV)² to the square of each vibration's energy changes the coupling by more than our limit of 8%.", "ε∞ is 2.76 and ε₀ is too large to be sure of, and 1/ε∞ − 1/ε₀, as a mean over directions, is 0.313. The longitudinal polar modes that screen most lie between 1 and 52 meV. One mean stands for them only roughly. Of all this, only ε∞ counts as a value.", "Electrons, at Γ: the conductivity mass is 0.37, and α uses ⟨√m⟩² = 0.37. Summed over the polar modes, α is 12.80, and with a mean phonon of 5 meV the length √(ħ/2mω) is 47.5 Å. The polaron is bound by 91.3 meV, and its mass is 170. The polaron's binding and mass are unsure, since so strongly coupled a carrier may well trap itself and hop, which a large polaron's model doesn't describe. None of these numbers for the electrons counts as a value, since they rest on that soft vibration.", "Holes, at Γ: the conductivity mass is 2.2, and α uses ⟨√m⟩² = 3.0. Summed over the polar modes, α is 30.13, and with a mean phonon of 5 meV the length √(ħ/2mω) is 15.6 Å. The polaron is bound by 514 meV, and its mass is 430000. With the band's anisotropy, the coupling is taken to add to the polaron's mass as α = 55.72 would in a round band. By direction and band, the masses run from about 0.89 to 14 or more, so one mass stands for them only roughly. The polaron's binding and mass are unsure, since so strongly coupled a carrier may well trap itself and hop, which a large polaron's model doesn't describe. None of these numbers for the holes counts as a value, since they rest on that soft vibration, and since in r²SCAN+rVV10 another valley at the zone-boundary point k = (0.5, 0, 0.5), or a flat stretch of the band, lies within 0.05 eV of their edge, and the model leaves that out.", "The lowest vibration at Γ, at 10i cm⁻¹, is too near zero to tell whether the crystal would distort.", "The remaining notes are on the crystal's structure and ground state.", "The crystal lies 5 meV per atom above another structure of this formula, one built by analogy with a form of CsTlBr₄, in space group P2_12_12_1."]}, "run_times": {"this_property": ["r²SCAN+rVV10 finite-difference Γ-point phonons with their ground state (24 atoms, 12 k-points): 1.9 min on 16 vCPUs (AMD EPYC).", "r²SCAN DFPT permittivity and Born charges with their ground state (24 atoms, 12 k-points, further k-points of its own for the field's response): 36 s on 16 vCPUs (AMD EPYC).", "r²SCAN+rVV10 single point with band energies, 4 runs (24 atoms, 12 k-points): from 7 s (bands at 4 k-points) to 18 s (bands at 56 k-points) on 16 vCPUs (AMD EPYC), summing to 41 s.", "Together these used 51 vCPU-minutes."]}}